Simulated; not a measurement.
{"formula": "MgV2Br6", "space_group": "C2/m", "property": "magnetic ground state among collinear orders", "method": {"name": "r²SCAN+U+rVV10 (U = 1 eV on V)", "program": "dft", "known_error": "On oxides and halides with a U in our tests, it told rightly whether a magnet has a net moment or is an antiferromagnet in 158 of 184, missed measured ordered moments by 0.3 μB on average, and gave an order to 10 of 11 that really have none. Its competing phases and elements may have used any of our builds. Put on one zero, their energies agreed within 0.13 meV per atom in nine of ten, but about one magnetic run in fifty ended in another state."}, "notes": ["The moments are spins alone, and a site's is that within a sphere whose radius is about 0.4 of its atom's shortest bond.", "In our tests on five chlorides and bromides, the gap in r²SCAN with a U was up to 1.5 eV too narrow."], "caution": "Some of these results are doubtful; see the notes after them.", "structure": {"cell": {"a": 14.112, "b": 3.784, "c": 9.054, "beta": 105.44}, "sites": [["Mg", "2a", 0, 0, 0], ["V", "4i", 0.333, 0, 0.6659], ["Br", "4i", 0.0315, 0, 0.3038], ["Br", "4i", 0.3025, 0, 0.3646], ["Br", "4i", 0.3635, 0, 0.9678]], "relaxed_in": "r²SCAN+U+rVV10 (U = 1 eV on V)", "starting_structure": "a calculated one from the Alexandria database"}, "values": {"magnetic_order": "antiferromagnetic", "kind_of_order_is_decided_in_this_method": true, "net_moment_μB_per_formula_unit": 0.0, "site_moments_μB": {"V": [2.58, -2.58]}, "list_of_orders": [{"order": "the ground state's order (spins opposed in 3/4 of the V–V pairs at 3.82 Å, all at 6.19 Å, none at 6.58 Å and half at 6.62 Å)", "energy_meV_per_magnetic_atom": -7.9}, {"order": "spins opposed in 3/4 of the V–V pairs at 3.82 Å, none at 6.19 Å, none at 6.58 Å and half at 6.62 Å", "energy_meV_per_magnetic_atom": -7.9}, {"order": "spins opposed in 3/4 of the V–V pairs at 3.82 Å, all at 6.19 Å, all at 6.58 Å and half at 6.62 Å", "energy_meV_per_magnetic_atom": -7.6}, {"order": "spins opposed in 3/4 of the V–V pairs at 3.82 Å, none at 6.19 Å, all at 6.58 Å and half at 6.62 Å", "energy_meV_per_magnetic_atom": -7.5}, {"order": "parallel spins", "energy_meV_per_magnetic_atom": 0}]}, "ground_state": {"method": "r²SCAN+U+rVV10", "program": "dft", "energy_above_hull_meV_per_atom": 0}, "notes_on_the_results": {"notes": ["By their coarse meshes of k-points, the list's energies can be several meV off.", "Spins are opposed in 3/4 of the V–V pairs at 3.79 Å. The spins form (1 1 −1) layers 1.1 to 2.3 Å apart, two up and two down.", "This is the lowest state found from 18 collinear starts. The list's distances and energies, per V, are from rougher runs with fewer k-points, on the structure relaxed from parallel spins. With the two compared states relaxed and with the full k-points, this state lies 11.8 meV per V below parallel spins. The list leaves out further states, from −5.1 up.", "In its magnetic order, a distortion strains the crystal by up to 0.3% and shifts atoms by up to 0.02 Å, which is averaged out in the structure that is given."]}}